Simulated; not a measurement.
{"formula": "Hf3PdAu2Al3", "space_group": "P-62m", "property": "plasma frequency and Fermi velocity", "method": {"name": "r²SCAN", "program": "The DFT code and BoltzTraP2 26.3.1", "known_error": "In our tests on 28 metals, its plasma frequencies missed the measured ones by 13% in the median and were mostly too high, most of all in the magnets Fe and FeSn, at 1.7 and 2.6 times the measured."}, "notes": ["BoltzTraP2 interpolated the bands from 126 irreducible k-points. The sums over the Fermi surface are at 300 K, without spin–orbit coupling. The plasma frequency is Drude's, unscreened. All electrons are taken to have one mean free path λ, which isn't calculated. Correlations that make electrons heavier are left out."], "values": {"plasma_frequency_eV": 2.96, "rms_fermi_velocity_1e5_m_per_s": 4.66, "resistivity_times_mean_free_path_1e-16_ohm_m2": 27.4, "lowest_plasma_frequency_eV": 2.54, "highest_plasma_frequency_eV": 3.65, "resistivity_times_mean_free_path_along_best_axis_1e-16_ohm_m2": 19.3, "resistivity_times_mean_free_path_along_worst_axis_1e-16_ohm_m2": 34.8}, "structure": {"cell": {"a": 6.716, "c": 4.107}, "sites": [["Hf", "3f", 0.4178, 0, 0], ["Pd", "1a", 0, 0, 0], ["Au", "2d", "1/3", "2/3", 0.5], ["Al", "3g", 0.7575, 0, 0.5]], "relaxed_in": "r²SCAN", "starting_structure": "a calculated one from the Open Quantum Materials Database"}, "ground_state": {"method": "r²SCAN", "program": "dft", "energy_above_hull_meV_per_atom": 0, "magnetic_order": "none"}, "notes_on_the_results": {"notes": ["The plasma frequency is 2.54 eV in the ab plane and 3.65 along c, with a root mean square of 2.96. On their own k-mesh, these sums have 0.27 states per eV and atom at the Fermi level.", "The resistivity times λ is 34.8 × 10⁻¹⁶ Ω m² in the ab plane and 19.3 along c, with a harmonic mean of 27.4."]}, "run_times": {"this_property": ["r²SCAN single point with band energies, 2 runs (9 atoms, 360 k-points): 20 s (bands at 48 k-points) and 30 s (bands at 126 k-points) on 4 vCPUs (AMD EPYC).", "r²SCAN single point with band energies (9 atoms, 360 k-points, bands at 320 k-points): 21 s on 16 vCPUs (AMD EPYC).", "BoltzTraP2, band interpolation and Boltzmann transport, 2 runs (9 atoms, 6 bands): 4 s (48 irreducible k-points) and 4 s (126 irreducible k-points) on 4 vCPUs (Intel Xeon).", "Together these used 9.5 vCPU-minutes."]}}